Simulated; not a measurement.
{"formula": "CsK2Ho(PO4)2", "space_group": "P-3m1", "property": "Seebeck coefficient against doping and temperature", "of": {"carriers": "electrons"}, "method": {"name": "Boltzmann equation at a constant relaxation time, on HSE06's bands without spin–orbit coupling, as our own script fitted them to its levels and r²SCAN's", "program": "Our DFT code and BoltzTraP2 26.3.1", "known_error": "In our only tests with gaps over 1 eV in r²SCAN, on three oxides and TiCoSb, whose gaps reach 2.2 eV, it fell short of all 14 measured coefficients, typically by a third. Those tests were with spin–orbit coupling."}, "notes": ["BoltzTraP2 interpolated the bands from 64 k-points that symmetry leaves distinct, and misses further points near the edges by about 2 meV.", "Each mass is that of one parabolic band with as many electrons and the same conductivity or Seebeck coefficient.", "The values without an axis are for grains of all orientations side by side.", "While one sign of carrier conducts, the coefficient depends on how the relaxation time changes with energy, and not on its length. The second set of values has scattering in proportion to the density of states, which in doped crystals missed measurements by more, nearly always falling short, and sometimes had the wrong sign.", "Doping only moves the Fermi level in the static crystal's bands, which is crude at 10²¹ per cm³. Phonon drag and polarons are left out, and whether the crystal can be so doped or so heated isn't calculated.", "The remaining notes are on the crystal's structure and ground state.", "Ho is calculated as trivalent, with its 4f electrons held in the core, so their moment and levels are left out. Its PAW file is pslibrary's, regenerated with an added f projector that was set by agreement with VASP.", "The gap in r²SCAN is usually too narrow, but the 4f levels that are left out, above all Pr's and Tb's, can really lie inside a wide gap, and make the real one narrower still."], "caution": "Some of these results are doubtful; see the notes after them.", "structure": {"cell": {"a": 5.651, "c": 7.955}, "sites": [["Cs", "1a", 0, 0, 0], ["K", "2d", "1/3", "2/3", 0.254], ["Ho", "1b", 0, 0, 0.5], ["P", "2d", "1/3", "2/3", 0.7313], ["O", "2d", "1/3", "2/3", 0.9214], ["O", "6i", 0.1849, 0.8151, 0.6624]], "relaxed_in": "r²SCAN", "starting_structure": "a measured one from the Crystallography Open Database"}, "values": {"net_doping_per_cm3": [1e+18, 1e+19, 1e+20, 1e+21], "seebeck_coefficient_microvolt_per_K": {"300 K": [-393, -203, -62, null], "600 K": [-483, -288, -119, null], "900 K": [-542, -346, -168, null]}, "seebeck_coefficient_with_scattering_by_density_of_states_microvolt_per_K": {"300 K": [-344, -161, -37, null], "600 K": [-432, -239, -75, null], "900 K": [-482, -286, -107, null]}, "seebeck_coefficient_by_axis_microvolt_per_K": {"a": {"300 K": [-393, -203, -62, null], "600 K": [-483, -288, -119, null], "900 K": [-542, -346, -168, null]}, "c": {"300 K": [-392, -202, -62, null], "600 K": [-482, -287, -119, null], "900 K": [-542, -345, -168, null]}}, "conductivity_over_relaxation_time_1e18_per_ohm_m_s": {"300 K": [0.061, 0.6, 5.7, null], "600 K": [0.059, 0.59, 5.6, null], "900 K": [0.056, 0.56, 5.4, null]}, "conductivity_over_relaxation_time_by_axis_1e18_per_ohm_m_s": {"a": {"300 K": [0.06, 0.6, 5.7, null], "600 K": [0.059, 0.58, 5.6, null], "900 K": [0.056, 0.56, 5.4, null]}, "c": {"300 K": [0.061, 0.61, 5.7, null], "600 K": [0.059, 0.59, 5.6, null], "900 K": [0.057, 0.56, 5.4, null]}}, "fermi_level_above_the_conduction_band_bottom_eV": {"300 K": [-0.05, 0.02, 0.16, null], "600 K": [-0.16, -0.03, 0.15, null], "900 K": [-0.29, -0.11, 0.12, null]}, "conductivity_mass_in_electron_masses": {"300 K": [0.46, 0.47, 0.49, null], "600 K": [0.48, 0.48, 0.5, null], "900 K": [0.5, 0.5, 0.52, null]}, "seebeck_mass_in_electron_masses": {"300 K": [0.46, 0.46, 0.46, null], "600 K": [0.46, 0.46, 0.48, null], "900 K": [0.49, 0.49, 0.52, null]}, "highest_power_factor_over_relaxation_time_1e10_W_per_m_K2_s": {"300 K": 2.9, "600 K": 9.9, "900 K": 19}, "doping_at_that_power_factor_per_cm3": {"300 K": 6e+20, "600 K": 6e+20, "900 K": 5e+20}, "seebeck_coefficient_at_that_power_factor_microvolt_per_K": {"300 K": -32, "600 K": -60, "900 K": -88}, "with_a_coefficient_of_at_least_100_microvolt_per_K": {"highest_power_factor_over_relaxation_time_1e10_W_per_m_K2_s": {"300 K": 2.8, "600 K": 7.9, "900 K": 19}, "doping_at_that_power_factor_per_cm3": {"300 K": 3e+19, "600 K": 1e+20, "900 K": 4e+20}, "seebeck_coefficient_at_that_power_factor_microvolt_per_K": {"300 K": -136, "600 K": -101, "900 K": -101}}, "gap_of_these_bands_eV": 6.8}, "ground_state": {"method": "r²SCAN", "program": "our DFT code", "energy_above_hull_meV_per_atom": 0, "magnetic_order_without_4f_moments": "none"}, "notes_on_the_results": {"notes": ["The bands are r²SCAN's, corrected by a fit to HSE06's own levels at 55 k-points. Near the edges the fit misses a point that is left out of it by about 1 meV, on average.", "The bands have a gap of 6.80 eV, against a gap of 5.81 eV in r²SCAN. The 4f electrons of Ho are held in the core. That leaves out their moments, which would scatter the carriers, and their levels, which may lie in the gap and trap them.", "Within 0.3 eV of their bottom, the conduction bands have minima at Γ (one valley).", "These bands leave out spin–orbit coupling, which our DFT code can't give with the PAW files that we made to hold 4f in the core. It would change the coefficient wherever it splits or moves a band's edge. In VASP's r²SCAN, the bands have a gap of 5.80 eV with it, and a gap of 5.81 eV without.", "A null Seebeck coefficient at one doping is where the Fermi level would lie over 0.5 eV beyond the gap, which wasn't calculated.", "The highest power factor is sought among the dopings of 10¹⁷ to 10²¹ per cm³ that give the coefficient the carriers' own sign, and leave the Fermi level within 0.5 eV of the gap. At 300, 600 and 900 K its coefficient is under 100 μV/K in size, so the carriers' own conduction of heat would leave a poor thermoelectric."]}, "run_times": {"this_property": ["Our DFT code, r²SCAN single point with band energies, 5 runs (14 atoms, 48 k-points): from 9 s (bands at 7 k-points) to 40 s (bands at 66 k-points) on 4 vCPUs (Intel Xeon), summing to 89 s.", "Gaussian-process model of a hybrid's correction to the bands, 3 runs: 2 s each on 4 vCPUs (AMD EPYC), summing to 6 s.", "Our DFT code, HSE06 single point with band energies, 2 runs (14 atoms, 36 k-points, light settings): 3.3 min (bands at 20 k-points) and 3.9 min (bands at 28 k-points) on 16 vCPUs (Intel Xeon).", "BoltzTraP2, band interpolation and Boltzmann transport (14 atoms, 10 bands, 64 irreducible k-points): 7 s on 4 vCPUs (AMD EPYC).", "BoltzTraP2, band interpolation and search for valleys (14 atoms, 10 bands, 64 irreducible k-points): 3 s on 4 vCPUs (AMD EPYC).", "Together these used 2.0 vCPU-hours."]}}